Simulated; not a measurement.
{"formula": "MnIn2SbO8", "space_group": "Cmmm", "property": "Mössbauer parameters", "of": {"nucleus": "121Sb"}, "method": {"name": "r²SCAN", "program": "dft", "known_error": "In our tests its isomer shifts missed 16 measured ones by 0.5 mm/s on average, and its quadrupole couplings missed 83 measured ones of various elements, three of them Sb's, by 10% in the median."}, "notes": ["The parameters are for atoms at rest. Velocities are for the γ ray of 37.13 keV. They are calculated without the U, on the structure and in the magnetic order that r²SCAN+U gave. The coupling is eQVzz, for the ground level's tabulated quadrupole moment Q of −543 mb (Stone, IAEA, INDC(NDS)-0833, 2021).", "The hyperfine field rests on the calculated magnetic order, leaves out its orbital and dipolar parts, and isn't given as a value. At Sb in Pd₂MnSb it was 15% too large (Phys. Rev. C 13, OSTI 7362589).", "The isomer shift is against InSb, from the density at the nucleus by a straight line that is fitted to the measured shifts of 16 sites. In our tests that line put InSb itself at +0.47 mm/s, and not at zero. How well it ranks similar crystals hasn't been tested.", "Spin–orbit coupling is left out, which can move the gradients at and beside In and Sb. In our tests it moved some heavy elements' by next to nothing, and Bi's in Bi₂Se₃ by over half.", "The gradients are those of the magnetic state, whose order, uneven filling of the orbitals or slight distortion can give a site a gradient or an asymmetry that the structure's symmetry forbids.", "The remaining notes are on the crystal's structure and ground state.", "r²SCAN+U can choose the wrong magnetic order, or give one to a crystal that really has none."], "caution": "The crystal's structure or ground state is in some doubt; see the notes after the results.", "values": {"sites": {"Sb": {"isomer_shift_mm_per_s": 7.82, "quadrupole_coupling_mm_per_s": -5.32, "Vzz_1e21_V_per_m2": 12.1, "asymmetry": 0.71, "Vzz_axis": "along b", "contact_hyperfine_field_T": null}}}, "structure": {"cell": {"a": 6.641, "b": 6.814, "c": 6.255}, "sites": [["Mn", "2a", 0, 0, 0], ["In", "4l", 0, 0.5, 0.2475], ["Sb", "2d", 0, 0, 0.5], ["O", "4g", 0.2786, 0, 0], ["O", "4h", 0.2922, 0, 0.5], ["O", "8n", 0, 0.1806, 0.2412]], "relaxed_in": "r²SCAN+U (U = 1.7 eV on Mn)", "starting_structure": "a calculated one from the Alexandria database"}, "ground_state": {"method": "r²SCAN+U", "program": "dft", "energy_above_hull_meV_per_atom": 147, "magnetic_order": "ferromagnetic", "kind_of_order_is_decided_in_this_method": false}, "notes_on_the_results": {"notes": ["At Sb the calculation gives a contact hyperfine field of +23.2 T, counted as positive along the crystal's net spin moment.", "By Löwdin's projections, Sb's valence shell holds 1.00 s and 1.72 p electrons, of which the p orbital along the axis of Vzz holds 0.56 electrons, and the two across it 0.58 each on average. These counts move charge from anions to cations, so they compare only between sites with like neighbours, and to about 0.03 electron. In our tests an imbalance of under 0.2 electron followed the gradient poorly. In a few test crystals an s electron was worth about −19 mm/s of shift, and a p electron +1.", "The remaining notes are on the crystal's structure and ground state.", "The magnetic order is undecided, since the lowest states are too close to rank with confidence.", "The electrons with a U may settle in several states, and this is the lowest that a search found in this cell.", "The crystal comes out as a metal with its U, which suits insulators: a U favours moments, and an order of charges or orbitals that would open a gap can be missed."]}, "run_times": {"this_property": ["r²SCAN single point (12 atoms, 72 k-points, spin-polarised): 28 s on 4 vCPUs (AMD EPYC).", "r²SCAN single point, 2 runs (12 atoms, 640 k-points, spin-polarised): 40 s each on 16 vCPUs (AMD EPYC).", "r²SCAN single point with electric field gradients, 2 runs (12 atoms, spin-polarised): 48 s (640 k-points) and 65 s (1,372 k-points) on 16 vCPUs (AMD EPYC).", "Together these used 53 vCPU-minutes."]}}